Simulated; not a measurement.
{"formula": "GaAtBr", "space_group": "P1", "property": "effective masses", "method": {"name": "r²SCAN+rVV10 without spin–orbit coupling or phonons, as the bare bands' conductivity masses, averaged over each edge's carriers at 300 K", "program": "The DFT code and BoltzTraP2 26.3.1", "known_error": "Without spin–orbit coupling, masses in compounds of Tl, Pb, Bi, Po or At can be far off, and in our tests on two lead chalcogenides were about four times the measured ones or more."}, "notes": ["A carrier's mass is the harmonic mean over directions.", "The distance to the next band is the least at one k-point, among the states within 0.1 eV of the edge.", "Spin–orbit coupling on its heavy atoms can change the masses markedly.", "Coordinates of k are in the reciprocal axes of the conventional cell.", "The remaining notes are on the crystal's structure and ground state.", "Nearly all the compounds of At from which the hull is built are copies of like elements' compounds, so a missing competing phase is likelier than usual.", "Spin–orbit coupling, left out unless a result names it, is strong in At. In our r²SCAN tests it raised four astatides' formation energies by 0.2 eV per At atom, lowered KAtF₄'s by as much, and narrowed the astatides' gaps by up to 0.9 eV.", "The gap in r²SCAN+rVV10 is typically 20 to 30% too narrow, by our tests.", "With spin–orbit coupling a gap in r²SCAN+rVV10 is usually too narrow, so it needn't be nearer the real one than the gap without."], "values": {"electron_mass_mₑ": 0.35, "electron_masses_by_direction_mₑ": {"at 3° from [011]": 0.25, "at 3° from the normal to the bc plane": 0.38, "at 2° from [01−1]": 0.53}, "electron_density_of_states_mass_mₑ": 0.56, "effective_density_of_conduction_states_at_300_K_per_cm3": 1e+19, "conduction_bottom_at": "near k = (0.24, 0.26, 0.23)", "distance_to_the_next_conduction_band_eV": 1.28, "hole_mass_mₑ": 1.0, "hole_masses_by_direction_mₑ": {"at 26° from [11−1]": 0.63, "at 21° from [011]": 1.1, "at 18° from [1−10]": 2.8}, "hole_density_of_states_mass_mₑ": 1.9, "effective_density_of_valence_states_at_300_K_per_cm3": 6.4e+19, "valence_top_at": "zone-boundary point k = (0.5, 0, 0.5)", "distance_to_the_next_valence_band_eV": 0.18}, "structure": {"cell": {"a": 5.268, "b": 6.643, "c": 6.836, "alpha": 81.79, "beta": 82.7, "gamma": 82.27}, "sites": [["Ga", "1a", 0, 0, 0], ["Ga", "1a", 0.3281, 0.147, 0.1321], ["At", "1a", 0.1394, 0.7257, 0.7577], ["At", "1a", 0.6667, 0.84, 0.3075], ["Br", "1a", 0.22, 0.3824, 0.3585], ["Br", "1a", 0.6653, 0.2678, 0.8627]], "relaxed_in": "r²SCAN+rVV10", "starting_structure": "a guess, made by putting other elements into another crystal's structure, with its cell estimated from like compounds, by learned potentials and a fit to DFT's volumes"}, "ground_state": {"method": "r²SCAN+rVV10", "program": "dft", "energy_above_hull_meV_per_atom": 14, "magnetic_order": "none"}, "run_times": {"this_property": ["r²SCAN+rVV10 single point with band energies, 5 runs (6 atoms, 45 k-points): from 21 s (bands at 122 k-points) to 59 s (bands at 270 k-points) on 16 vCPUs (Intel Xeon), summing to 3.3 min.", "r²SCAN+rVV10 single point with band energies (6 atoms, 45 k-points, bands at 1 k-point): 18 s on 4 vCPUs (AMD EPYC).", "BoltzTraP2, band interpolation and Boltzmann transport (6 atoms, 3 bands, 635 irreducible k-points): 9 s on 4 vCPUs (Intel Xeon).", "Together these used 55 vCPU-minutes."]}}